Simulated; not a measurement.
{"formula": "FeNbO4", "space_group": "P2/c", "property": "relaxed structure and formation energy", "method": {"name": "r²SCAN+U (U = 2.5 eV on Fe)", "program": "dft", "known_error": "On oxides and halides with a U in our tests, it missed measured formation enthalpies by 0.03 eV per atom and volumes by 1% on average. Its competing phases and elements may have used any of our builds. Put on one zero, their energies agreed within 0.13 meV per atom in nine of ten, but about one magnetic run in fifty ended in another state."}, "notes": ["A learned potential took the relaxation's first steps, and DFT finished it. No distortion of lower symmetry was looked for, except any that an order of spins or orbitals brings, so the crystal may be unstable against one.", "The hull is built from a list of measured and predicted phases of these elements, in the same method. Most of those were relaxed by a learned potential and then loosely by DFT, which in a few left the potential's cell as it was.", "The energies of the metals with a U, and of O₂, F₂ and Cl₂, each have a shift that is fitted to measured formation enthalpies.", "A label such as O1 counts that element's sites, in the structure's order.", "The formation energy is relative to Fe's fitted energy, bcc Nb and O₂'s fitted energy.", "Its gap is called direct or indirect in the zone of the magnetic cell, which is twice as large as the crystal's primitive cell and folds its bands.", "In our tests on oxides, the gap in r²SCAN with a U missed measured ones by 0.5 eV on average, and was about as often too wide as too narrow.", "r²SCAN+U can choose the wrong magnetic order, or give one to a crystal that really has none."], "structure": {"cell": {"a": 4.667, "b": 5.631, "c": 4.994, "beta": 90.55}, "sites": [["Fe", "2e", 0, 0.1695, 0.25], ["Nb", "2f", 0.5, 0.684, 0.25], ["O", "4g", 0.2315, 0.1153, 0.917], ["O", "4g", 0.275, 0.3873, 0.4237]], "relaxed_in": "r²SCAN+U (U = 2.5 eV on Fe)", "before_relaxation": {"source": "a measured one from the Crystallography Open Database", "space_group": "P2/c", "cell": {"a": 4.637, "b": 5.607, "c": 4.992, "beta": 90.06}, "sites": [["Fe", "2e", 0, 0.1687, 0.25], ["Nb", "2f", 0.5, 0.6824, 0.25], ["O", "4g", 0.238, 0.116, 0.918], ["O", "4g", 0.267, 0.384, 0.419]]}}, "values": {"formation_energy_eV_per_atom": -2.475, "energy_above_hull_meV_per_atom": 0, "band_gap_eV": 2.59, "gap_is_direct": false, "least_direct_gap_eV": 2.62, "density_g_per_cm3": 5.38, "volume_Å3_per_atom": 10.94, "magnetic_order": "antiferromagnetic", "kind_of_order_is_decided_in_this_method": true, "net_moment_μB_per_formula_unit": 0.0, "dimensions_of_bonding": 3, "is_polar": false, "nearest_neighbours_Å": {"Nb–O": 1.89, "Fe–O": 1.97}, "neighbours": {"Fe": "6 O (2 at 1.97, 2 at 2.02 and 2 at 2.10 Å) [FeO₆ octahedron, angles 80 to 103°]", "Nb": "6 O (2 at 1.89, 2 at 1.97 and 2 at 2.16 Å) [NbO₆ octahedron, uneven bonds, angles 77 to 106°]", "O1": "1 Nb at 1.89 Å and 2 Fe at 2.02 and 2.10 Å", "O2": "1 Fe at 1.97 Å and 2 Nb at 1.97 and 2.16 Å"}, "shortest_distances_of_other_pairs_Å": {"Fe–Fe": 3.14, "Nb–Nb": 3.24, "Fe–Nb": 3.5}, "lowest_mixture_of_other_formulas": [{"formula": "Nb2O5", "space_group": "C2/c", "share_of_atoms": 0.583, "formation_energy_eV_per_atom": -2.995, "structure_is_from": "the Materials Project"}, {"formula": "Fe2O3", "space_group": "R-3c", "share_of_atoms": 0.417, "formation_energy_eV_per_atom": -1.703, "structure_is_from": "the Materials Project"}], "energy_above_that_mixture_meV_per_atom": -19}, "measured": ["Measured at an unlisted temperature: a = 4.637 Å, b = 5.607 Å, c = 4.992 Å and β = 90.06° (Harder and Müller-Buschbaum, Zeitschrift für anorganische und allgemeine Chemie, 1979; COD 2002235). The relaxed volume is 1.1% larger. In the measured cell, the relaxed fractional coordinates put every atom within 0.05 Å of its measured place.", "The measured magnetic order is antiferromagnetic, doubling the 4.6 Å axis, by neutron diffraction, on a powder (Ehrenberg et al., Journal of Magnetism and Magnetic Materials, 2000).", "The measured direction of the moments is in the plane of the 4.6 Å and 5.0 Å axes, at 75 ± 15° to the 4.6 Å axis, by neutron diffraction, on a powder (Ehrenberg et al., Journal of Magnetism and Magnetic Materials, 2000).", "The measured highest Raman-active phonon that isn't an LO mode is 818 cm⁻¹, by Raman scattering, on a polycrystal (Evaristo et al., Materials, 2022).", "A real order can be non-collinear, or repeat over a longer distance than any of the few arrangements that are calculated.", "Measured: optical gap 2.04 eV (monoclinic, powder, diffuse reflectance).", "Measured: volume 10.82 Å³/atom (diffraction)."], "notes_on_the_results": {"notes": ["Through its 6 O, Fe shares edges with 2 Fe, and corners with 8 Nb. Through its 6 O, Nb shares edges with 2 Nb, and corners with 8 Fe.", "Another structure of this formula, one from the Materials Project in space group C2/m, lies 2 meV per atom above the crystal, which counts as a tie, and its volume is about 17% larger.", "Occupations of the d shells' natural orbitals, out of 1 for each spin, with U = 2.5 eV on Fe: Fe, majority 1.00 × 3, 0.99 × 2 and minority 0.25, 0.24, 0.10, 0.08 × 2."]}, "run_times": {"relaxation_and_ground_state": ["r²SCAN+U single point, 13 runs: from 10 s (12 atoms, 72 k-points, light settings) to 22 s (24 atoms, 36 k-points, spin-polarised, light settings) on 4 vCPUs (AMD EPYC), summing to 3.1 min.", "r²SCAN+U single point, 9 runs (spin-polarised): from 7 s (24 atoms, 45 k-points, light settings) to 19 s (24 atoms, 150 k-points) on 16 vCPUs (AMD EPYC), summing to 91 s.", "r²SCAN+U relaxation (12 atoms, 72 k-points, spin-polarised, 7 steps): 11 s on 16 vCPUs (AMD EPYC).", "r²SCAN+U single point with band energies, 3 runs (24 atoms, 150 k-points, spin-polarised): from 22 s (bands at 41 k-points) to 37 s (bands at 93 k-points) on 16 vCPUs (AMD EPYC), summing to 88 s.", "Together these used 63 vCPU-minutes."]}}